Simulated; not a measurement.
{"guest": "Ta", "face": "CoSi₂(111)", "about": "Ta in place of Co, from the face inwards. That bears on whether it gathers at the face of a growing film of CoSi2, or is buried in it. The face was cut from the crystal with a = 5.35 Å, with Si outermost. ", "method": "Plane-wave PAW DFT in VASP 6.6.1, with its usual datasets at 450 eV. rev-vdW-DF2 made the structures, from the proposals of the learned potential PET-MAD. RPBE, BEEF-vdW and r²SCAN+rVV10 are single points on those, with all lengths scaled to each one's own lattice. The face is an ideal one, in a small cell with no other defect, and energies are electronic unless they say otherwise. The slab is Co16Si32, 10.7 Å thick with its lowest 12 atoms held, in a cell of 0.50 nm² by 24.3 Å. Its k-mesh is 3×3 for structures and 5×5 for energies, which are extrapolated from a Gaussian smearing of 0.2 eV, and have a dipole correction. The slab's runs have no spin, and each state was tested for a magnet from one start in rev-vdW-DF2. Against rev-vdW-DF2's, lengths are +0.7% in RPBE, +0.2% in BEEF-vdW, -0.7% in r²SCAN+rVV10. The guest is counted from solid Ta, and the atom that it replaces from ferromagnetic solid Co, which needn't be in equilibrium with this compound.", "search": "One Co atom was replaced in each of 2 of its planes. At each site, PET-MAD relaxed 32 starts up to 1.5 Å off the site, and DFT the lowest one or two that stayed within 2.4 Å of it and left the other atoms on theirs. Any structure in which whole planes of the film had slid was set aside, even if lower, since these values are for the unfaulted film. The guest may be lower between the atoms, on top of the face, or where a neighbour has filled the site, none of which is sought here, and nor is any barrier.", "known_errors": ["Our check against measurements, mostly quoted ones, had only lone atoms in pure metals, with no halogen and only two on a lattice site. It added the interstitials' zero-point energies. For the deepest H's energy against the enthalpy of solution in the bulk, in 14 cases (H), rev-vdW-DF2 was off by a mean 0.11 eV (24% of their mean size), and by 21% in the changes between them, which met our mark. The first figure is 42% in RPBE, 52% in BEEF-vdW and 23% in r²SCAN+rVV10. For the face's state against the deepest, beside the enthalpy of segregation, in 15 cases (C, S, Si and H), rev-vdW-DF2 was off by a mean 0.29 eV (23% of their mean size), and by 56% in the changes between them, which missed our mark. The first figure is 25% in RPBE, 25% in BEEF-vdW and 30% in r²SCAN+rVV10. Those on a lattice site were off by 0.70 eV (50%) and 0.75 eV (79%), against measurements that we had marked beforehand as weak.", "In random samples, the differences between a case's states and tops moved by a mean 0.01 eV (1% of their mean size) and at most 0.10 eV, in 174 cases, with two more k-points each way in rev-vdW-DF2. Lone atoms' formation energies then moved by a mean 0.01 eV (1% of their mean size) and at most 0.14 eV, in 171 cases. The Bader charges' grid wasn't tested.", "Our DFT code, a second code with its own datasets, differed on the energies between states and tops by a mean 0.02 eV (1% of their mean size) and at most 0.14 eV, in 122 cases, and in r²SCAN+rVV10 by a mean 0.02 eV (1% of their mean size) and at most 0.15 eV, in 122 cases. It didn't repeat the formation energies.", "On lattice sites, a larger slab moved those differences in rev-vdW-DF2 by a mean 0.11 eV (13% of their mean size) and at most 0.53 eV, in 18 cases, and the formation energies by a mean 0.09 eV (5% of their mean size) and at most 0.59 eV, in 20 cases.", "Between the atoms, a larger slab moved those differences in rev-vdW-DF2 by a mean 0.08 eV (4% of their mean size) and at most 0.37 eV, in 9 cases, and the formation energies by a mean 0.05 eV (4% of their mean size) and at most 0.20 eV, in 9 cases.", "With three times the starts, on the same potential, 1 of 119 states and 1 of 15 tops were new or over 0.05 eV lower."], "sites": [{"site_under_the_outermost_atoms_Å": 0.7, "the_guest_lies": "in the site", "formation_energy_eV": {"rev-vdW-DF2": 1.62, "RPBE": 1.5, "BEEF-vdW": 1.46, "r²SCAN+rVV10": 1.53, "range": "0.16 eV, 10% of their mean size", "signs": "agree"}, "energy_over_that_at_3.8_Å_eV": {"rev-vdW-DF2": -0.78, "RPBE": -0.66, "BEEF-vdW": -0.74, "r²SCAN+rVV10": -0.65, "range": "0.13 eV, 18% of their mean size", "signs": "agree"}, "in_rev-vdW-DF2": {"move_off_the_site_Å": 0.4, "height_over_the_clean_face's_outermost_atoms_Å": -0.28, "nearest_neighbours_Å": {"Si": [2.59, 2.59, 2.59, 2.6, 2.6, 2.6, 2.64]}, "bader_charge_e": 0.85, "largest_move_of_a_film_atom_Å": 0.58, "it_and_its_neighbours_Å": "Ta 0.00 0.00 -0.28; Si 1.95 -1.61 0.26; Si 0.42 2.49 0.26; Si -2.37 -0.89 0.26; Si -2.15 0.84 -1.48; Si 1.81 1.44 -1.48; Si 0.35 -2.29 -1.48; Si 0.00 0.00 -2.93"}}, {"site_under_the_outermost_atoms_Å": 3.8, "the_guest_lies": "beside or over the vacancy, rather than in it", "formation_energy_eV": {"rev-vdW-DF2": 2.4, "RPBE": 2.15, "BEEF-vdW": 2.2, "r²SCAN+rVV10": 2.18, "range": "0.25 eV, 11% of their mean size", "signs": "agree"}, "in_rev-vdW-DF2": {"move_off_the_site_Å": 0.85, "height_over_the_clean_face's_outermost_atoms_Å": -2.93, "nearest_neighbours_Å": {"Si": [2.47, 2.47, 2.47, 2.61, 2.73, 2.73, 2.73, 2.98]}, "bader_charge_e": 0.77, "largest_move_of_a_film_atom_Å": 1.14, "it_and_its_neighbours_Å": "Ta 0.00 0.00 -2.93; Si -0.23 2.46 -2.94; Si 2.25 -1.03 -2.94; Si -2.02 -1.43 -2.94; Si 0.00 0.00 -0.32; Si 2.01 0.92 -4.53; Si -0.21 -2.20 -4.53; Si -1.80 1.28 -4.53; Si 0.00 0.00 -5.91"}}], "run_times": ["rev-vdW-DF2 single points on a crystal at several volumes in VASP, 3 runs (1 to 3 atoms): 390 to 432 s each on 16 vCPUs (AMD EPYC).", "RPBE single points on a crystal at several volumes in VASP, 3 runs (1 to 3 atoms): 25 to 76 s each on 16 vCPUs (AMD EPYC).", "BEEF-vdW single points on a crystal at several volumes in VASP, 3 runs (1 to 3 atoms): 386 to 445 s each on 16 vCPUs (AMD EPYC).", "r²SCAN+rVV10 single points on a crystal at several volumes in VASP, 3 runs (1 to 3 atoms): 97 to 214 s each on 16 vCPUs (AMD EPYC).", "a search with the learned potential PET-MAD, 3 runs (48 atoms): 46 to 100 s each on 16 vCPUs (AMD EPYC, Intel Xeon).", "rev-vdW-DF2 relaxation of a slab in VASP, with the learned potential PET-MAD choosing the steps, 5 runs (48 atoms): 297 to 344 s each on 16 vCPUs (AMD EPYC, Intel Xeon).", "rev-vdW-DF2 single point on a slab in VASP, with Bader's charges by critic2, 3 runs (48 atoms): 535 to 617 s each on 16 vCPUs (AMD EPYC).", "RPBE, BEEF-vdW and r²SCAN+rVV10 single points on a slab in VASP, 3 runs (48 atoms): 1,640 to 1,768 s each on 16 vCPUs (AMD EPYC).", "rev-vdW-DF2 test for spin in VASP, 3 runs (48 atoms): 458 to 577 s each on 16 vCPUs (AMD EPYC, Intel Xeon)."]}